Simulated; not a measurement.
{"material": "amorphous Lu₂O₃ on 4H-SiC", "family": "amorphous insulators on GaN and silicon carbide", "design": {"channel": "4H-SiC", "host": "Lu", "guest": null, "share": 0.1, "nitrogen": 0}, "what": "one cell of amorphous Lu₂O₃", "formula": "Lu40O60", "method": "Quenched from the melt with the learned potential PET-MAD, which also gave the vibrations, and relaxed with its cell in r²SCAN (our DFT code). The gap with vibrations is from one snapshot, so its difference from the gap at rest is noisy. A gap is at Γ. It passes over one filled level for every 20 anions, and up to as many empty ones that are spread over fewer than ten atoms. The optical permittivity is from r²SCAN in VASP.", "check_against_measurements": {"summary": "Barriers for holes were compared with 18 photoemission values from three groups, mostly of simple oxides on GaN. A change of insulator within one group's values was 0.63 eV off, against 1.03 eV for predicting no change, but among the metal oxides alone it was hardly better than predicting no change. Barriers for electrons failed the same check (1.6 eV off, no better than no change), and oxynitrides, the interface's own dipole and the other properties are unchecked.", "properties": {"barrier for holes": {"bar": "missed, with an error in a change of 0.63 eV, where 0.5 was allowed and predicting no change gives 1.03", "least_change_taken_as_resolved": "0.65 eV"}}, "failed": {"barrier for electrons": "an error in a change of 1.63 eV, against a bar of 0.50 and 1.60 for predicting no change"}}, "known_limit": "Against 12 measured cases on GaN and SiC, ten of this method's conduction edges were within about 0.8 eV, as often high as low. MgO's was about 3 eV too low, and that of an oxide of Al and Ti 1.5 eV too high. So a change in the barrier for electrons between insulators was no better than predicting none.", "caveats": ["By our own rule, a cell is partly crystallised if its cations' strongest Bragg peak is over half a perfect crystal's. Glassy ones have 0.15 to 0.4 of it, and some lie between.", "The hybrid's gaps of these glasses can miss those of real films by about 2 eV either way. Silica's is 9.9 eV against a measured 8.9 (Afanas'ev and Stesmans, 2000), and MgO's barriers on GaN are 2.3 eV for holes and 0.1 for electrons, against a measured 1.2 and 2.8 (Supardan and colleagues, 2019)."], "quench_ps": 13.8, "partly_crystallised": false, "density_g_cm3": 9.248, "optical_permittivity_zz": 3.683, "gap_ev": {"r2scan": 3.549, "hse06": 4.679, "dielectric_dependent_pbe0": 5.604, "dielectric_dependent_pbe0_with_vibrations": 5.213}, "cations": {"Lu": {"anions_around": 5.95, "median_bond_angstrom": 2.221}}, "largest_force_left_ev_angstrom": 0.02, "structure_from_learned_potential": {"lattice_angstrom": [[11.245, 0.0, 0.0], [0.0, 11.245, 0.0], [0.0, 0.0, 11.245]], "sites_fractional": [["Lu", 0.2055, 0.4742, 0.9011], ["Lu", 0.9271, 0.9641, 0.9111], ["Lu", 0.6769, 0.9985, 0.0225], ["Lu", 0.5645, 0.2771, 0.5501], ["Lu", 0.3922, 0.4987, 0.1097], ["O", 0.6872, 0.1198, 0.1688], ["O", 0.4892, 0.8411, 0.4869], ["Lu", 0.4372, 0.2538, 0.98], ["O", 0.5236, 0.8884, 0.0521], ["O", 0.8044, 0.6138, 0.7858], ["O", 0.4026, 0.1241, 0.1099], ["O", 0.9538, 0.2047, 0.5382], ["O", 0.8717, 0.9686, 0.1062], ["Lu", 0.8839, 0.7803, 0.1381], ["O", 0.0513, 0.4459, 0.255], ["O", 0.1118, 0.5893, 0.7654], ["O", 0.8896, 0.3421, 0.7479], ["O", 0.912, 0.4595, 0.5063], ["Lu", 0.5003, 0.7651, 0.6588], ["O", 0.1497, 0.3241, 0.7797], ["Lu", 0.039, 0.3679, 0.6196], ["O", 0.0181, 0.805, 0.9731], ["Lu", 0.9923, 0.0254, 0.6138], ["O", 0.6812, 0.4101, 0.4726], ["Lu", 0.7853, 0.2622, 0.0883], ["O", 0.4007, 0.8734, 0.7838], ["Lu", 0.3369, 0.969, 0.4728], ["Lu", 0.8348, 0.2982, 0.4041], ["O", 0.6211, 0.9117, 0.681], ["O", 0.6247, 0.4029, 0.7093], ["O", 0.8252, 0.6319, 0.028], ["O", 0.2542, 0.7918, 0.4754], ["O", 0.393, 0.3469, 0.6095], ["Lu", 0.0054, 0.2401, 0.883], ["O", 0.4308, 0.0945, 0.5903], ["Lu", 0.7442, 0.7324, 0.4051], ["Lu", 0.0138, 0.5689, 0.3909], ["Lu", 0.7233, 0.256, 0.8056], ["O", 0.2563, 0.3731, 0.0578], ["O", 0.8628, 0.6356, 0.2863], ["Lu", 0.5918, 0.4508, 0.3055], ["O", 0.3811, 0.517, 0.3005], ["O", 0.4794, 0.3091, 0.3823], ["O", 0.1752, 0.2756, 0.5274], ["O", 0.5386, 0.6515, 0.8134], ["Lu", 0.7661, 0.5038, 0.6271], ["Lu", 0.0973, 0.8495, 0.3814], ["Lu", 0.4268, 0.7651, 0.9392], ["O", 0.7586, 0.8726, 0.9044], ["O", 0.7063, 0.3769, 0.9585], ["Lu", 0.2967, 0.3792, 0.4194], ["O", 0.2686, 0.8834, 0.0215], ["O", 0.9249, 0.886, 0.7255], ["Lu", 0.9138, 0.4991, 0.1406], ["O", 0.5876, 0.1398, 0.9135], ["O", 0.3991, 0.4244, 0.8839], ["O", 0.6918, 0.1597, 0.4083], ["O", 0.5871, 0.6428, 0.3389], ["O", 0.8362, 0.1423, 0.9228], ["Lu", 0.8217, 0.027, 0.2965], ["Lu", 0.1635, 0.7305, 0.0723], ["Lu", 0.7645, 0.7999, 0.7259], ["O", 0.7271, 0.8385, 0.2323], ["O", 0.1174, 0.1458, 0.0185], ["O", 0.5439, 0.6201, 0.0612], ["O", 0.7613, 0.9125, 0.4542], ["Lu", 0.5656, 0.7571, 0.1846], ["Lu", 0.5231, 0.1788, 0.2517], ["Lu", 0.1799, 0.6638, 0.6036], ["Lu", 0.2747, 0.2013, 0.6655], ["O", 0.9803, 0.9878, 0.416], ["O", 0.1663, 0.5128, 0.4994], ["O", 0.3821, 0.7736, 0.2335], ["O", 0.0243, 0.7222, 0.5055], ["O", 0.0636, 0.0684, 0.7989], ["O", 0.3012, 0.6281, 0.9893], ["O", 0.4697, 0.0205, 0.3375], ["O", 0.2172, 0.9903, 0.3191], ["O", 0.0645, 0.5649, 0.0136], ["Lu", 0.2166, 0.0333, 0.9156], ["Lu", 0.3512, 0.961, 0.1846], ["Lu", 0.9674, 0.6487, 0.8765], ["Lu", 0.4568, 0.4874, 0.7217], ["O", 0.3816, 0.6221, 0.6019], ["O", 0.9404, 0.1917, 0.2769], ["O", 0.177, 0.0416, 0.5659], ["O", 0.5158, 0.3527, 0.1387], ["O", 0.225, 0.2513, 0.3009], ["O", 0.3489, 0.1401, 0.8377], ["Lu", 0.6128, 0.0037, 0.5055], ["Lu", 0.1012, 0.146, 0.4003], ["O", 0.6937, 0.6762, 0.5832], ["Lu", 0.5084, 0.0439, 0.7646], ["Lu", 0.1166, 0.2885, 0.1541], ["Lu", 0.3997, 0.684, 0.4018], ["Lu", 0.6757, 0.5608, 0.9299], ["O", 0.956, 0.3374, 0.0429], ["O", 0.648, 0.1484, 0.6644], ["O", 0.768, 0.3897, 0.2324], ["O", 0.0605, 0.7535, 0.2267]]}, "structure_after_r2scan": {"lattice_angstrom": [[11.096, 0.375, 0.259], [0.375, 11.484, -0.202], [0.259, -0.202, 11.236]], "sites_fractional": [["Lu", 0.2028, 0.4638, 0.9072], ["Lu", 0.9203, 0.961, 0.9202], ["Lu", 0.6662, 0.9603, 0.0662], ["Lu", 0.5924, 0.2846, 0.5392], ["Lu", 0.4018, 0.4855, 0.0912], ["O", 0.6863, 0.118, 0.1701], ["O", 0.4919, 0.8321, 0.4751], ["Lu", 0.4217, 0.2371, 0.9829], ["O", 0.5004, 0.8703, 0.0579], ["O", 0.8185, 0.6185, 0.7726], ["O", 0.4172, 0.1082, 0.1105], ["O", 0.9557, 0.2409, 0.5164], ["O", 0.865, 0.9537, 0.1264], ["Lu", 0.8773, 0.7703, 0.1493], ["O", 0.0188, 0.4321, 0.2764], ["O", 0.1147, 0.5738, 0.7648], ["O", 0.9186, 0.244, 0.7398], ["O", 0.93, 0.4836, 0.5215], ["Lu", 0.4998, 0.7674, 0.6511], ["O", 0.1457, 0.3195, 0.7931], ["Lu", 0.0265, 0.3639, 0.6384], ["O", 0.0138, 0.7964, 0.9823], ["Lu", 0.983, 0.0706, 0.6388], ["O", 0.6978, 0.4187, 0.4578], ["Lu", 0.7454, 0.2647, 0.0729], ["O", 0.3966, 0.8819, 0.7933], ["Lu", 0.3332, 0.9686, 0.4798], ["Lu", 0.8777, 0.3433, 0.3788], ["O", 0.6232, 0.9092, 0.6684], ["O", 0.6434, 0.4081, 0.6995], ["O", 0.8228, 0.6266, 0.0253], ["O", 0.2427, 0.8091, 0.5054], ["O", 0.4088, 0.3494, 0.6093], ["Lu", 0.0205, 0.2169, 0.9013], ["O", 0.4337, 0.0842, 0.5925], ["Lu", 0.708, 0.7421, 0.3931], ["Lu", 0.0158, 0.593, 0.3862], ["Lu", 0.7299, 0.245, 0.7996], ["O", 0.2583, 0.3676, 0.063], ["O", 0.8493, 0.6379, 0.2921], ["Lu", 0.5916, 0.4478, 0.2976], ["O", 0.3877, 0.5112, 0.2794], ["O", 0.4886, 0.319, 0.3818], ["O", 0.1806, 0.3099, 0.5365], ["O", 0.5414, 0.6504, 0.8019], ["Lu", 0.7579, 0.5268, 0.6087], ["Lu", 0.083, 0.8607, 0.4064], ["Lu", 0.4187, 0.7589, 0.9336], ["O", 0.7524, 0.8716, 0.9086], ["O", 0.7257, 0.3869, 0.934], ["Lu", 0.3027, 0.3865, 0.4121], ["O", 0.2581, 0.8751, 0.0259], ["O", 0.9059, 0.9261, 0.7226], ["Lu", 0.9079, 0.4903, 0.1335], ["O", 0.5925, 0.1556, 0.9074], ["O", 0.401, 0.415, 0.8823], ["O", 0.6771, 0.1535, 0.4049], ["O", 0.5678, 0.6339, 0.3361], ["O", 0.8424, 0.1402, 0.9392], ["Lu", 0.8338, 0.0547, 0.3031], ["Lu", 0.1649, 0.7308, 0.0891], ["Lu", 0.7743, 0.8107, 0.7224], ["O", 0.6911, 0.8182, 0.1981], ["O", 0.1532, 0.1376, 0.0244], ["O", 0.541, 0.6065, 0.0463], ["O", 0.7602, 0.9132, 0.4071], ["Lu", 0.5341, 0.7334, 0.1801], ["Lu", 0.5171, 0.1725, 0.2587], ["Lu", 0.1755, 0.6656, 0.608], ["Lu", 0.2881, 0.2162, 0.6656], ["O", 0.975, 0.0123, 0.4485], ["O", 0.2045, 0.5629, 0.448], ["O", 0.346, 0.7702, 0.2391], ["O", 0.0154, 0.7283, 0.5232], ["O", 0.0726, 0.041, 0.8197], ["O", 0.2988, 0.6232, 0.9873], ["O", 0.4621, 0.0167, 0.3367], ["O", 0.2077, 0.9892, 0.3341], ["O", 0.0641, 0.5632, 0.0267], ["Lu", 0.2375, 0.0104, 0.8993], ["Lu", 0.3397, 0.9618, 0.1852], ["Lu", 0.9695, 0.6456, 0.887], ["Lu", 0.461, 0.487, 0.724], ["O", 0.3823, 0.625, 0.6071], ["O", 0.9673, 0.1906, 0.2758], ["O", 0.1777, 0.0792, 0.5804], ["O", 0.5342, 0.3355, 0.1256], ["O", 0.2379, 0.251, 0.3039], ["O", 0.3513, 0.1401, 0.8334], ["Lu", 0.6087, 0.004, 0.4938], ["Lu", 0.1103, 0.1564, 0.4113], ["O", 0.6896, 0.6934, 0.576], ["Lu", 0.5222, 0.05, 0.7637], ["Lu", 0.1196, 0.2752, 0.1598], ["Lu", 0.3718, 0.6731, 0.4007], ["Lu", 0.6853, 0.5633, 0.9134], ["O", 0.9615, 0.3293, 0.0479], ["O", 0.6521, 0.1479, 0.6572], ["O", 0.7676, 0.3898, 0.2172], ["O", 0.0529, 0.7492, 0.2527]]}, "run_times": ["r²SCAN and HSE06 on the channel's crystal in our DFT code (8 atoms): 8 s on 16 vCPUs (Intel Xeon).", "melt, quench and vibrations of the glass with PET-MAD, 6 runs (100 atoms): 776 to 1,995 s each on 4 vCPUs (AMD EPYC, Intel Xeon).", "r²SCAN relaxation of the glass in our DFT code, 6 runs (100 atoms): 135 to 831 s each on 16 vCPUs (AMD EPYC).", "levels of the glass in our DFT code, once with HSE06 and twice with dielectric-dependent PBE0, 6 runs (100 atoms): 531 to 915 s each on 16 vCPUs (AMD EPYC, Intel Xeon).", "melt and quench of the insulator on the channel with PET-MAD, 10 runs (275 atoms): 764 to 1,769 s each on 16 vCPUs (AMD EPYC, Intel Xeon).", "r²SCAN relaxation of the stack in our DFT code, 10 runs (371 atoms): 278 to 1,493 s each on 16 vCPUs (AMD EPYC, Intel Xeon)."]}